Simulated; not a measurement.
{"material": "amorphous As₂₈Sb₂₀Se₅₂", "family": "chalcogenide glasses", "design": {"Ge": 0, "As": 28, "Sb": 20, "Si": 0, "Ga": 0, "chalcogens": {"Se": 100}}, "nominal_atomic_percent": {"As": 28, "Sb": 20, "Se": 52.0}, "method": "One small cell of this glass, which a learned potential quenched from the melt. r²SCAN-D3 in the DFT code relaxed the atoms without spin, in a cell whose volume the potential had set, and HSE06 was run on the result. A gap lies between a cell's highest filled and lowest empty levels at Γ. The gap without tail states leaves about four orbitals per hundred atoms out of each band. The formation energy is from the elements' crystals, with no correction. The quench is many orders of magnitude faster than any real melt's, and the glass has no hydrogen or pores, so a deposited film may be denser or lighter. This composition may crystallise or unmix when it is really melted. In tests r²SCAN-D3 lowered the potential's resting cells by 20 to 75 meV/atom, so the potential's structures are approximate. No glass with Sb and without Ge was compared with measurements. In such selenides this potential has given Sb four Se at 2.72 Å, where measured Ge–Ga–Sb–Se glasses have three at 2.58 Å, so this network may be its artefact.", "check_against_measurements": "None of these values has been checked against measurements.", "atoms_in_the_cell": {"As": 22, "Sb": 16, "Se": 41}, "shows_crystalline_order": false, "formation_energy_ev_per_atom": -0.074, "r2scan_gap_ev": 1.129, "r2scan_gap_without_tail_states_ev": 1.556, "hse06_gap_ev": 1.522, "hse06_gap_without_tail_states_ev": 1.976, "relaxation": {"converged": true, "steps": 27, "energy_change_ev": -3.582, "largest_force_left_ev_per_angstrom": 0.052}, "structure_from_the_learned_potential": {"cubic_cell_side_angstrom": 13.395, "positions_angstrom": {"As": [[8.954, 11.634, 11.086], [11.257, 6.763, 8.836], [0.307, 9.38, 4.285], [11.347, 7.954, 6.648], [9.729, 12.991, 6.061], [10.382, 0.296, 11.27], [7.836, 7.175, 4.864], [4.259, 5.583, 0.641], [4.574, 4.908, 7.287], [7.936, 0.483, 11.052], [8.371, 12.341, 4.076], [0.764, 3.118, 5.401], [10.072, 10.926, 2.989], [7.17, 3.968, 2.073], [1.235, 10.847, 11.669], [2.695, 1.827, 11.283], [7.706, 9.067, 8.135], [7.524, 6.332, 12.13], [0.372, 7.739, 6.176], [3.191, 6.145, 4.346], [10.057, 7.049, 3.664], [9.319, 0.91, 2.902]], "Sb": [[1.125, 1.471, 1.415], [10.159, 8.623, 0.247], [2.072, 8.64, 1.372], [3.427, 12.466, 3.242], [11.821, 10.268, 7.933], [5.651, 12.053, 9.151], [4.715, 3.642, 10.646], [0.075, 7.483, 10.252], [4.48, 7.582, 10.626], [4.985, 12.923, 13.126], [3.536, 0.889, 6.833], [11.827, 3.693, 11.519], [6.765, 3.878, 6.055], [0.453, 0.12, 8.951], [12.081, 4.796, 1.868], [9.719, 3.271, 8.369]], "Se": [[10.359, 1.664, 4.987], [1.581, 3.2, 12.913], [7.177, 2.281, 8.024], [5.3, 5.548, 2.851], [8.336, 5.82, 6.804], [5.408, 9.762, 7.953], [2.7, 9.34, 3.843], [1.465, 2.503, 9.314], [8.75, 11.241, 8.684], [6.511, 6.12, 9.886], [12.332, 6.153, 12.248], [9.159, 6.523, 1.449], [9.314, 4.037, 10.825], [4.445, 7.04, 6.188], [3.624, 1.455, 2.115], [12.237, 4.709, 8.229], [12.519, 9.703, 11.257], [1.297, 0.779, 5.454], [8.424, 10.219, 1.359], [5.267, 11.365, 1.773], [11.069, 12.843, 1.919], [8.26, 9.372, 5.794], [0.893, 3.651, 2.984], [11.139, 2.771, 0.539], [11.775, 11.743, 5.759], [3.001, 12.294, 8.502], [5.022, 12.836, 5.259], [0.981, 9.484, 7.711], [0.323, 13.072, 11.53], [5.403, 10.923, 11.468], [5.649, 3.812, 13.199], [10.913, 0.867, 8.985], [2.948, 5.53, 10.973], [13.207, 7.877, 2.463], [8.776, 8.268, 11.463], [1.241, 11.01, 0.687], [6.623, 2.047, 3.212], [3.163, 3.919, 5.449], [5.529, 7.576, 13.146], [7.429, 0.458, 13.38], [10.695, 4.767, 4.104]]}}, "structure_relaxed_by_dft": {"cubic_cell_side_angstrom": 13.395, "positions_angstrom": {"As": [[8.697, 11.696, 11.187], [11.302, 6.697, 8.701], [0.943, 9.394, 4.538], [11.984, 7.673, 6.5], [9.841, 12.88, 5.912], [10.29, 0.246, 11.378], [8.269, 7.288, 5.065], [4.368, 5.461, 0.449], [4.203, 5.675, 7.77], [7.862, 0.627, 11.283], [8.529, 12.338, 3.849], [0.423, 2.99, 4.857], [10.29, 10.941, 2.854], [7.034, 3.574, 2.303], [0.826, 10.663, 11.717], [2.743, 1.801, 11.139], [7.721, 9.29, 8.228], [7.531, 6.291, 12.329], [1.118, 7.694, 6.356], [2.132, 6.057, 4.8], [10.651, 7.151, 4.27], [9.566, 0.974, 2.801]], "Sb": [[0.901, 1.63, 1.239], [10.372, 8.257, 0.447], [2.047, 8.844, 1.246], [3.236, 12.396, 2.989], [11.569, 10.065, 7.663], [5.529, 12.08, 9.089], [4.49, 3.732, 10.435], [13.277, 7.704, 10.25], [4.48, 7.407, 9.841], [4.892, 12.947, 13.013], [3.654, 0.999, 6.362], [11.979, 3.743, 11.276], [6.321, 4.441, 6.525], [0.524, 13.096, 8.676], [11.843, 5.052, 1.862], [9.649, 3.162, 8.405]], "Se": [[10.633, 1.52, 4.954], [1.596, 3.223, 12.702], [7.03, 2.536, 8.133], [5.115, 4.889, 2.701], [8.281, 6.086, 7.122], [5.468, 9.937, 7.619], [3.18, 9.187, 3.569], [1.467, 2.198, 9.154], [8.445, 11.603, 8.748], [6.702, 6.126, 10.046], [12.452, 6.073, 12.285], [9.358, 6.173, 1.784], [9.359, 3.964, 10.833], [4.137, 7.062, 5.816], [3.565, 1.251, 1.741], [12.502, 4.645, 8.659], [12.01, 9.684, 11.433], [1.326, 0.752, 5.223], [8.716, 10.058, 1.267], [4.921, 11.127, 1.43], [11.269, 12.897, 1.806], [8.69, 9.508, 6.006], [1.231, 3.769, 2.704], [11.384, 2.842, 0.691], [11.944, 11.679, 5.688], [2.93, 12.29, 7.788], [5.039, 12.837, 4.821], [0.619, 10.09, 8.484], [0.382, 12.954, 11.287], [5.24, 10.826, 11.279], [5.615, 3.661, 12.818], [10.631, 0.754, 9.038], [2.878, 5.663, 10.994], [0.032, 8.037, 2.725], [8.969, 8.079, 11.66], [0.861, 11.117, 0.731], [6.953, 2.245, 4.088], [1.98, 4.211, 6.298], [5.65, 7.472, 13.32], [7.328, 0.384, 0.209], [11.222, 4.849, 4.501]]}}, "run_times": ["a learned potential's quench at 0.5 K/ps in LAMMPS, 4 melts to a run, 4 runs (400 atoms): 7,382 to 7,442 s each on 4 vCPUs (AMD EPYC).", "a learned potential's quench of 6 small cells in LAMMPS (79 atoms): 211 s on 4 vCPUs (AMD EPYC).", "r²SCAN-D3 relaxation, 6 runs (79 to 80 atoms): 166 to 687 s each on 16 vCPUs (AMD EPYC, Intel Xeon).", "r²SCAN-D3 single point, 6 runs (79 to 80 atoms): 14 to 32 s each on 16 vCPUs (AMD EPYC, Intel Xeon).", "HSE06 single point, 6 runs (79 to 80 atoms): 218 to 525 s each on 16 vCPUs (AMD EPYC, Intel Xeon)."]}